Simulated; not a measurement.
{"formula": "Y5Fe2Ag", "space_group": "I4/mcm", "property": "Bader charges", "method": {"name": "r²SCAN, with Bader's analysis of the density", "program": "our DFT code", "known_error": "In our tests on over 100 crystals, our DFT code's and VASP's mean charges of an element differed by 0.01 e in the median, and by about 0.3 e at most, in perchlorates, where our DFT code's match a calculation with all the electrons."}, "notes": ["Sites are numbered by element in the order of the structure's list, and are given only where an element's atoms differ by 0.05 e or more.", "A Bader charge is not an oxidation state: in a salt it's usually smaller, and in an alloy it also counts how the atoms share the space.", "Our own script averages the atoms' charges, and gives any maximum of the density on a bond between two like atoms of a non-metal or metalloid to those atoms.", "Electrons between the atoms, as in an electride, count as an atom's unless the density has a maximum there.", "The remaining notes are on the crystal's structure and ground state.", "r²SCAN puts the magnetic metals Cr, Fe and Co too low in energy beside many of their compounds, so one that has been made can seem unstable, most of all where that element is among its competing phases.", "r²SCAN can give a metal moments that are too large, or that the real one lacks, and can choose the wrong order."], "caution": "The crystal's structure or ground state is in some doubt; see the notes after the results.", "structure": {"cell": {"a": 7.406, "c": 14.769}, "sites": [["Y", "4c", 0, 0, 0], ["Y", "16l", 0.1737, 0.6737, 0.1404], ["Fe", "8h", 0.3907, 0.8907, 0], ["Ag", "4a", 0, 0, 0.25]], "relaxed_in": "r²SCAN", "starting_structure": "a calculated one from the Alexandria database"}, "values": {"mean_charges_e": {"Y": 1.26, "Fe": -1.97, "Ag": -2.37}, "charges_of_unlike_sites_e": {"Y1": 1.13, "Y2": 1.29}, "mean_basin_volumes_Å3": {"Y": 20.4, "Fe": 29.5, "Ag": 41.1}}, "ground_state": {"method": "r²SCAN", "program": "our DFT code", "energy_above_hull_meV_per_atom": 77, "magnetic_order": "antiferromagnetic", "kind_of_order_is_decided_in_this_method": false}, "notes_on_the_results": {"notes": ["The remaining notes are on the crystal's structure and ground state.", "The magnetic order is undecided, since the lowest states are too close to rank with confidence.", "In its magnetic order, a distortion strains the crystal by up to 2.1% and shifts atoms by up to 0.02 Å, which is averaged out in the structure that is given."]}, "run_times": {"this_property": ["Our DFT code, r²SCAN single point with Bader charges (32 atoms, 128 k-points, spin-polarised): 3.4 min on 16 vCPUs (Intel Xeon)."]}}